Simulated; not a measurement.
{"formula": "SrCu2SnSe4", "space_group": "I222", "property": "Bader charges", "method": {"name": "r²SCAN+rVV10, with Bader's analysis of the density", "program": "our DFT code", "known_error": "In our tests on over 100 crystals, our DFT code's and VASP's mean charges of an element differed by 0.01 e in the median, and by about 0.3 e at most, in perchlorates, where our DFT code's match a calculation with all the electrons."}, "notes": ["A Bader charge is not an oxidation state: in a salt it's usually smaller, and in an alloy it also counts how the atoms share the space.", "Our own script averages the atoms' charges, and gives any maximum of the density on a bond between two like atoms of a non-metal or metalloid to those atoms.", "The values leave out spin–orbit coupling.", "The remaining notes are on the crystal's structure and ground state.", "r²SCAN+rVV10 puts Cu's and Ag's filled d levels too high, so such a compound's gap is typically 0.6 to 1.1 eV too narrow, and can close."], "values": {"mean_charges_e": {"Sr": 1.56, "Cu": 0.33, "Sn": 1.26, "Se": -0.87}, "mean_basin_volumes_Å3": {"Sr": 20.1, "Cu": 16.5, "Sn": 19.2, "Se": 31.7}}, "structure": {"cell": {"a": 6.676, "b": 7.418, "c": 8.048}, "sites": [["Sr", "2a", 0, 0, 0], ["Cu", "4j", 0, 0.5, 0.1625], ["Sn", "2c", 0, 0, 0.5], ["Se", "8k", 0.2273, 0.1907, 0.3167]], "relaxed_in": "r²SCAN+rVV10", "starting_structure": "a calculated one from the Alexandria database"}, "ground_state": {"method": "r²SCAN+rVV10", "program": "our DFT code", "energy_above_hull_meV_per_atom": 80, "magnetic_order": "none"}, "run_times": {"this_property": ["Our DFT code, r²SCAN+rVV10 single point with Bader charges (8 atoms, 192 k-points): 30 s on 4 vCPUs (AMD EPYC)."]}}